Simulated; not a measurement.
{"formula": "In6Se7", "space_group": "P2_1/m", "property": "point defect", "of": {"defect": "F on Se's site", "site": ["Se", "2e", 0.1637, 0.25, 0.4938]}, "method": {"name": "HSE06 supercell at one k-point, with the atoms held where r²SCAN+rVV10 left them after a search in PBEsol, and corrected for its size", "program": "VASP 6.6.1, with our DFT code for the band gap and the permittivities, and pydefect 0.10.1 for the correction", "known_error": "Twenty donors' levels were 0.13 eV from measured ones on average, but the eight deeper than 0.1 eV were 0.3 off and the worst 1.2; those tests had no host whose gap r²SCAN closes."}, "notes": ["A shallow level's depth isn't the hybrid's own, since the model takes its mass and permittivity from the study in r²SCAN."], "caution": "Some of these results are doubtful; see the notes after them.", "structure": {"cell": {"a": 9.465, "b": 4.065, "c": 17.705, "beta": 100.79}, "sites": [["In", "2e", 0.0172, 0.25, 0.1048], ["In", "2e", 0.0679, 0.25, 0.6253], ["In", "2e", 0.328, 0.25, 0.967], ["In", "2e", 0.4709, 0.25, 0.7725], ["In", "2e", 0.6471, 0.25, 0.4529], ["In", "2e", 0.8187, 0.25, 0.6873], ["Se", "2e", 0.1218, 0.25, 0.8412], ["Se", "2e", 0.1637, 0.25, 0.4938], ["Se", "2e", 0.2429, 0.25, 0.2262], ["Se", "2e", 0.5307, 0.25, 0.0933], ["Se", "2e", 0.5559, 0.25, 0.5926], ["Se", "2e", 0.7539, 0.25, 0.3192], ["Se", "2e", 0.8303, 0.25, 0.9674]], "relaxed_in": "r²SCAN+rVV10", "starting_structure": "a calculated one from the Materials Project"}, "values": {"host_band_gap_eV": 0.31, "stable_charges": [1, 0], "transition_levels": [{"charges": "+1/0", "above_valence_band_eV": 0.31, "below_conduction_band_eV": 0.0, "kind": "shallow donor"}]}, "ground_state": {"method": "r²SCAN+rVV10", "program": "our DFT code", "energy_above_hull_meV_per_atom": 16, "magnetic_order": "none"}, "notes_on_the_results": {"notes": ["Charges from +1 to −1 were calculated, in a supercell of 78 atoms whose images lie 9.5 Å apart. There, at one mean-value k-point, away from Γ, VASP relaxed eleven defect structures with PBEsol, and then, with r²SCAN+rVV10, the best at each charge that the defect held. A relaxation stops, often at its first step in the second functional, once it is predicted to gain under 4 meV more in the first or 8 meV in the second, and that gain is counted. One that runs out of steps may have up to 50 meV left. The size correction (after Kumagai and Oba) uses a static permittivity of 24 to 55 by axis, from our DFT code's perturbation theory with r²SCAN. That functional gives this crystal a direct gap of only 0.06 eV, so the permittivity is a rough one, from a coarse k-mesh that avoids the points of high symmetry. Of three sites it is on the one that is lowest at a charge of +1, by 0.05 and 0.48 eV in PBEsol. Its other charges were started only there, and on another site its levels may differ. Of the seven sites that Se has, only three were calculated.", "VASP then ran HSE06 on two of the defect's structures and on the perfect cell, with the atoms held. Those are the states that were stable in r²SCAN or might become so, and the hybrid hasn't tested any other charge. The valence-band top is the perfect cell's highest level, moved by r²SCAN's step from its k-point to the true top, and the gap of 0.3 eV is HSE06's by our DFT code.", "As the Fermi level rises through the gap, the defect's charge goes from +1 to 0. (+1/0) is shallow: no deeper state of its electron was found, and a hydrogen-like model with a calculated band mass of 0.28 free-electron masses binds it by under 0.01 eV. No negative state was found to be stable in the gap.", "Counting from the valence-band top, the study from r²SCAN+rVV10's energies, in the same gap, has (+1/0) shallow, under 0.01 eV from the conduction-band bottom by a hydrogen-like model.", "At a charge of +1, it has 3 In at 2.28 to 2.48 Å, where Se had 3 In at 2.65 to 2.76 Å, and lies 0.6 Å off the site.", "In HSE06 some of the charge is in a band at a charge of 0, so that state is left out.", "At a charge of −1 the extra electrons spread widely from each of the search's usual starting structures that settled in PBEsol, whose conduction band lies too low. So four distorted starting structures were relaxed again at a k-point where that band lies 0.38 eV higher. The lowest structure that kept those electrons localised was relaxed in r²SCAN+rVV10 at the usual k-point, and kept them there too.", "These further numbers aren't settled. A state at a charge of 0 isn't counted, since some of the charge is in a band. If it is counted, then by HSE06's own states, at +1 and 0, (+1/0) lies 0.35 eV inside the conduction band. The energy of so spread an electron depends on the cell. At its one k-point, the perfect crystal's lowest empty level lies 0.51 eV above the conduction-band bottom, and the electron gains up to 0.07 eV by exchange with itself.", "With so narrow a gap in r²SCAN the bands are far from parabolic, so the band mass is rough, and so is a shallow level's depth. Only the nearest neighbours are listed, so longer bonds may be left out.", "In r²SCAN+rVV10 the crystal's bands meet or nearly do, so its step to the valence-band top is rough.", "The remaining notes are on the crystal's structure and ground state.", "The ground state's bands, in r²SCAN+rVV10, touch or overlap only slightly, and that functional can close a real gap."]}, "run_times": {"this_property": ["Our DFT code, r²SCAN single point (26 atoms, 16 k-points): 12 s on 4 vCPUs (AMD EPYC 9R05).", "Our DFT code, r²SCAN single point (26 atoms, 60 k-points): 17 s on 16 vCPUs (AMD EPYC).", "Our DFT code, r²SCAN single point with band energies, 4 runs (26 atoms): from 14 s (36 k-points, bands at 22 k-points) to 46 s (36 k-points, bands at 113 k-points) on 16 vCPUs (AMD EPYC), summing to 98 s.", "Our DFT code, HSE06 single point with band energies, 2 runs (26 atoms, 18 k-points): 5.1 min (bands at 5 k-points) and 6.7 min (bands at 2 k-points) on 32 vCPUs (AMD EPYC).", "Our DFT code, r²SCAN DFPT permittivity and Born charges with their ground state (26 atoms, 18 k-points): 13 min on 16 vCPUs (AMD EPYC).", "Our DFT code, r²SCAN DFPT Γ-point phonons with their ground state (26 atoms, 18 k-points): 97 min on 16 vCPUs (AMD EPYC).", "pydefect, finite-size charge corrections, 12 runs: 2 to 3 s each on 4 vCPUs (AMD EPYC), summing to 30 s.", "Its runs, timed or not, include those on the perfect crystal, and the semilocal search for the defect's structures."]}}